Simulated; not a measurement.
{"formula": "Ag2In2Te3S", "space_group": "C2", "property": "Seebeck coefficient against doping and temperature", "of": {"carriers": "electrons"}, "method": {"name": "Boltzmann equation at a constant relaxation time, on HSE06's bands with spin–orbit coupling, as our own script fitted them to its levels and r²SCAN's", "program": "The DFT code and BoltzTraP2 26.3.1", "known_error": "In our tests on 16 doped crystals with gaps under 1 eV in r²SCAN, it missed 66 measured coefficients by 20 μV/K in the median, and nine in ten by under 70."}, "notes": ["BoltzTraP2 interpolated the bands from 230 k-points that symmetry leaves distinct, and misses further points near the edges by about 1 meV.", "Each mass is that of one parabolic band with as many electrons and the same conductivity or Seebeck coefficient.", "The values without an axis are for grains of all orientations side by side. In so low a symmetry the axes are the conductivity's principal ones, which are found anew at each doping and temperature.", "While one sign of carrier conducts, the coefficient depends on how the relaxation time changes with energy, and not on its length. The second set of values has scattering in proportion to the density of states, which in doped crystals missed measurements by more, nearly always falling short, and sometimes had the wrong sign.", "The highest power factor is sought among the dopings of 10¹⁷ to 10²¹ per cm³ that give the coefficient the carriers' own sign, and leave the Fermi level within 0.5 eV of the gap.", "Doping only moves the Fermi level in the static crystal's bands, which is crude at 10²¹ per cm³. Phonon drag and polarons are left out, and whether the crystal can be so doped or so heated isn't calculated.", "The remaining notes are on the crystal's structure and ground state.", "r²SCAN+rVV10 puts Cu's and Ag's filled d levels too high, so such a compound's gap is typically 0.6 to 1.1 eV too narrow, and can close.", "With spin–orbit coupling a gap in r²SCAN+rVV10 is usually too narrow, so it needn't be nearer the real one than the gap without."], "caution": "Some of these results are doubtful; see the notes after them.", "structure": {"cell": {"a": 13.753, "b": 6.366, "c": 6.272, "beta": 116.12}, "sites": [["Ag", "4c", 0.1113, 0, 0.8247], ["In", "4c", 0.1216, 0.4691, 0.3816], ["Te", "2a", 0, 0.735, 0], ["Te", "4c", 0.248, 0.2225, 0.2353], ["S", "2b", 0, 0.2532, 0.5]], "relaxed_in": "r²SCAN+rVV10", "starting_structure": "a calculated one, made by putting other elements into a structure from the Materials Project or the Crystallography Open Database and relaxing it with the learned potential PET-OMat"}, "values": {"net_doping_per_cm3": [1e+18, 1e+19, 1e+20, 1e+21], "seebeck_coefficient_microvolt_per_K": {"300 K": [-208, -72, -21, null], "600 K": [-302, -133, -44, null], "900 K": [-361, -181, -69, null]}, "seebeck_coefficient_with_scattering_by_density_of_states_microvolt_per_K": {"300 K": [-157, -35, 1, null], "600 K": [-239, -76, 1, null], "900 K": [-292, -114, -2, null]}, "seebeck_coefficient_by_axis_microvolt_per_K": {"best conducting": {"300 K": [-209, -72, -21, null], "600 K": [-302, -133, -44, null], "900 K": [-360, -181, -69, null]}, "second": {"300 K": [-207, -72, -21, null], "600 K": [-301, -133, -44, null], "900 K": [-360, -181, -71, null]}, "third": {"300 K": [-209, -72, -21, null], "600 K": [-302, -132, -43, null], "900 K": [-361, -180, -68, null]}}, "conductivity_over_relaxation_time_1e18_per_ohm_m_s": {"300 K": [0.24, 2.1, 12, null], "600 K": [0.22, 1.9, 12, null], "900 K": [0.19, 1.8, 11, null]}, "conductivity_over_relaxation_time_by_axis_1e18_per_ohm_m_s": {"best conducting": {"300 K": [0.28, 2.3, 14, null], "600 K": [0.25, 2.2, 14, null], "900 K": [0.22, 2.0, 13, null]}, "second": {"300 K": [0.23, 2.0, 12, null], "600 K": [0.21, 1.8, 11, null], "900 K": [0.18, 1.7, 11, null]}, "third": {"300 K": [0.22, 1.9, 11, null], "600 K": [0.2, 1.8, 11, null], "900 K": [0.18, 1.6, 10, null]}}, "undoped_seebeck_coefficient_microvolt_per_K": {"600 K": -548, "900 K": -376}, "undoped_seebeck_coefficient_with_scattering_by_density_of_states_microvolt_per_K": {"600 K": -789, "900 K": -526}, "undoped_seebeck_coefficient_by_axis_microvolt_per_K": {"best conducting": {"600 K": -460, "900 K": -334}, "second": {"600 K": -575, "900 K": -383}, "third": {"600 K": -642, "900 K": -426}}, "undoped_conductivity_over_relaxation_time_1e18_per_ohm_m_s": {"600 K": 0.00031, "900 K": 0.013}, "undoped_conductivity_over_relaxation_time_by_axis_1e18_per_ohm_m_s": {"best conducting": {"600 K": 0.00038, "900 K": 0.015}, "second": {"600 K": 0.00029, "900 K": 0.012}, "third": {"600 K": 0.00027, "900 K": 0.011}}, "undoped_carriers_of_each_sign_per_cm3": {"600 K": 1200000000000000.0, "900 K": 5.5e+16}, "fermi_level_above_the_conduction_band_bottom_eV": {"300 K": [0.01, 0.14, 0.49, null], "600 K": [-0.05, 0.12, 0.48, null], "900 K": [-0.13, 0.08, 0.45, null]}, "conductivity_mass_in_electron_masses": {"300 K": [0.12, 0.14, 0.23, null], "600 K": [0.13, 0.15, 0.24, null], "900 K": [0.15, 0.16, 0.25, null]}, "seebeck_mass_in_electron_masses": {"300 K": [0.1, 0.12, 0.15, null], "600 K": [0.11, 0.12, 0.16, null], "900 K": [0.12, 0.13, 0.17, null]}, "highest_power_factor_over_relaxation_time_1e10_W_per_m_K2_s": {"300 K": 1.2, "600 K": 3.4, "900 K": 6.1}, "doping_at_that_power_factor_per_cm3": {"300 K": 3e+18, "600 K": 1e+19, "900 K": 2e+19}, "seebeck_coefficient_at_that_power_factor_microvolt_per_K": {"300 K": -130, "600 K": -133, "900 K": -134}, "gap_of_these_bands_eV": 0.94}, "ground_state": {"method": "r²SCAN+rVV10", "program": "dft", "energy_above_hull_meV_per_atom": 22, "magnetic_order": "none"}, "notes_on_the_results": {"notes": ["The bands are r²SCAN's, corrected by a fit to HSE06's own levels at 37 k-points. Near the edges the fit misses a point that is left out of it by about 4 meV, on average.", "The bands have a gap of 0.94 eV, against a gap of 0.52 eV in r²SCAN with spin–orbit coupling. HSE06 was made self-consistent on a thin k-mesh, which can widen a narrow gap by about 0.05 eV.", "Within 0.3 eV of their bottom, the conduction bands have minima at Γ (one valley).", "The undoped values hang on the gap, and the coefficient above all on the assumption that electrons and holes have the same relaxation time. At 600 and 900 K they hold only for a perfect crystal, since a real one's defects can outnumber so few carriers. At 300 K the gap is too wide for the sums to give them.", "A null Seebeck coefficient at one doping is where the Fermi level would lie over 0.5 eV beyond the gap, which wasn't calculated."]}, "run_times": {"this_property": ["r²SCAN single point, 2 runs (8 atoms): 9 s (36 k-points) and 50 s (147 k-points) on 4 vCPUs.", "r²SCAN single point with band energies, 2 runs (8 atoms, 96 k-points): 18 s (bands at 5 k-points) and 88 s (bands at 141 k-points) on 4 vCPUs (Intel Xeon).", "r²SCAN+SOC single point with band energies, 5 runs (8 atoms, 75 k-points): from 18 s (bands at 7 k-points) to 66 s (bands at 86 k-points) on 16 vCPUs (AMD EPYC), summing to 3.2 min.", "Gaussian-process model of a hybrid's correction to the bands, 3 runs: 1 to 2 s each on 4 vCPUs (Intel Xeon), summing to 5 s.", "HSE06+SOC single point with band energies, 2 runs (8 atoms, 16 k-points, light settings): 3.3 min (bands at 12 k-points) and 4.1 min (bands at 18 k-points) on 16 vCPUs (AMD EPYC).", "BoltzTraP2, band interpolation and Boltzmann transport (8 atoms, 8 bands, 230 irreducible k-points): 15 s on 4 vCPUs (Intel Xeon).", "BoltzTraP2, band interpolation and search for valleys (8 atoms, 8 bands, 230 irreducible k-points): 15 s on 4 vCPUs (Intel Xeon).", "Together these used 3.1 vCPU-hours."]}}